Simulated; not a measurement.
{"material": "amorphous SiO₂/largely crystalline HfO₂ with an oxide layer of 75% Sc and 25% Ge", "family": "dipole layers between amorphous silica and largely crystalline hafnia", "design": {"dopant": "Ge", "codopant": "Sc", "share": 75}, "added_cations_1e14_per_cm2": {"Ge": 1.81, "Sc": 5.44}, "method": "Learned potentials made this structure. NEP89 quenched the two films, and PET-MAD relaxed them, and then, with every mass set to 25 u, melted the middle of the stack at 5000 K, held it at 3200 K for 4.5 ps, cooled it to 1400 K in 9 ps and then to 100 K, and relaxed it. r²SCAN at 500 eV (PAW, Γ point, dipole correction) then relaxed it for up to 12 steps, towards 0.12 eV/Å. Atoms tagged 0 stayed where the potentials put them, and those tagged 2 moved as one body. The undoped stacks' and crystalline oxides' values were calculated beforehand in the DFT code, with the same PAW files. A threshold shift is the vacuum step of a blank, which is the same stack with a layer of HfO₂, less this stack's.", "check_against_measurements": "This method missed its check: for six elements, differences between mean shifts were 0.32 V off, where 0.25 was allowed and predicting no change gives 0.44. That supports a large change's direction, and not its size. The other quantities are unchecked. No measured shift was compared for Ge. Measured with Sc alone, in other stacks: −0.05 V for a whole film of its oxide, with fixed charge taken out (Adachi et al., ECS Transactions 11(4), 157, 2007).", "limits": "There is no silicon channel, gate metal or fixed charge, and the layer was put at the interface by hand. The potentials have no explicit long-range electrostatics. PET-MAD's energies favour large dipoles more than r²SCAN's do, so it probably exaggerates differences between layers. The slab's free faces can set its gap. The melt's height is fixed by an assumed volume for each oxide, which the added thickness mostly repeats.", "note": "This is one small glass. Its step scatters from glass to glass by 0.6 to 1.2 V, depending on the layer, so only the mean of many is a prediction. A state's shares are as the DFT code divides it among the atoms, and another division would give other shares.", "zero_of_the_shifts": "The blank only adds HfO₂ to HfO₂, which should shift nothing, yet its vacuum step lies 0.26 ± 0.05 V from that of the stack with no layer, for an unknown cause. So the zero of these shifts is unsure by about that much, and those from the blank were mostly more negative than the measured ones. This layer's mean shift is negative from the blank and positive from the stack with no layer, so the calculation doesn't show which way it moves a threshold.", "threshold_shift_of_all_cells_V": {"mean": -0.05, "standard_error": 0.074, "cells": 128, "mean_from_the_stack_with_no_layer": 0.215}, "r2SCAN": {"vacuum_step_hafnia_less_silica_eV": -1.787, "slab_gap_eV": 4.23, "highest_filled_state_shares": {"O": 0.95, "Si": 0.01, "Hf": 0.02, "Sc": 0.02, "Ge": 0.01}, "lowest_empty_state_shares": {"O": 0.4, "Si": 0.0, "Hf": 0.57, "Sc": 0.03, "Ge": 0.0}, "threshold_shift_V": 0.511, "largest_force_left_eV_per_angstrom": 0.087, "dopants": {"Ge": {"effective_coordination_number": 3.96, "oxygen_bond_angstrom": 1.76, "share_of_its_oxygens_on_Si": 0.25, "share_of_its_oxygens_on_Hf": 0.62}, "Sc": {"effective_coordination_number": 4.58, "oxygen_bond_angstrom": 2.06, "share_of_its_oxygens_on_Si": 0.26, "share_of_its_oxygens_on_Hf": 0.74}}, "Si_O_Si_bridges": 41, "oxygens_on_one_Si": 14, "O_O_bonds": 0}, "structure_from_the_learned_potentials": {"cell_angstrom": [10.5, 10.5, 29.0], "elements": "O O O O O O Si O Si Si Si O O O O O Si Si Si O O O O O O Si Si Si O O O Si O O O O Si O O O O Si O O O O Si Si O O Si Si O O Si O O O O O Si Si Si Si O O O Si O O O Si O O Hf O O Hf Hf Hf O O O Hf O O O O Hf O O O Hf O O Hf O O O O Hf O Hf O O Hf O O O O O O Hf Hf Hf O Hf Hf O O O Hf Hf O Hf O O O Hf O Hf O O O O O O O O Hf Hf O O Hf O O O Sc O O Sc O Ge O O Sc O O Sc O O Sc Sc O Ge", "tags": "010001100100101110101101100111011110100001101111011100001100000110101010222211121121122122122121222111221222211122111111122211121211212121222211111111111111111111111", "positions_angstrom": [[2.609, 7.785, 8.311], [5.639, 5.861, 11.372], [5.663, 5.964, 8.528], [4.306, 8.141, 6.363], [8.296, 1.01, 6.2], [7.427, 7.21, 12.666], [8.268, 0.186, 10.93], [8.242, 5.737, 7.523], [5.286, 4.387, 8.462], [8.684, 3.014, 11.229], [10.488, 8.053, 6.477], [6.395, 3.799, 7.452], [2.347, 3.747, 12.537], [2.153, 3.563, 5.743], [5.418, 3.718, 9.947], [1.457, 9.931, 9.147], [1.693, 5.005, 11.792], [8.825, 5.439, 6.037], [1.289, 8.328, 9.037], [3.838, 4.085, 7.8], [5.0, 0.373, 10.593], [2.726, 6.318, 11.842], [0.274, 1.742, 6.033], [7.639, 4.209, 11.463], [5.585, 8.396, 11.191], [6.728, 1.001, 6.53], [0.624, 3.317, 6.277], [4.679, 9.654, 11.657], [7.541, 6.979, 9.901], [9.882, 0.063, 10.702], [6.477, 1.127, 8.158], [5.935, 0.075, 9.283], [0.345, 5.465, 12.579], [7.342, 9.922, 9.837], [5.513, 3.606, 12.709], [6.797, 8.0, 7.547], [0.644, 3.468, 9.436], [1.538, 8.068, 5.959], [9.853, 0.628, 8.227], [2.889, 5.972, 6.288], [6.051, 10.086, 6.106], [2.092, 7.809, 11.778], [1.136, 1.937, 9.72], [4.785, 4.361, 5.383], [4.179, 3.285, 14.878], [1.509, 4.589, 10.212], [5.401, 4.084, 14.254], [0.352, 0.544, 9.484], [9.567, 6.902, 5.739], [9.658, 3.538, 10.07], [7.732, 6.395, 18.697], [6.618, 7.15, 11.262], [9.976, 4.324, 5.707], [4.895, 9.647, 8.427], [7.15, 6.618, 8.34], [6.222, 2.207, 5.546], [3.277, 2.163, 19.242], [1.087, 7.783, 10.522], [7.487, 4.775, 5.274], [0.604, 3.731, 7.831], [3.409, 4.463, 6.266], [5.507, 8.925, 7.109], [6.265, 3.812, 5.832], [6.024, 4.311, 11.338], [3.125, 9.085, 11.716], [0.049, 7.833, 8.129], [9.438, 2.491, 12.58], [2.859, 7.511, 6.727], [9.205, 7.441, 15.004], [9.984, 9.557, 6.128], [7.834, 1.745, 10.706], [9.77, 0.587, 6.62], [8.884, 3.594, 21.712], [1.891, 8.845, 21.719], [7.134, 10.259, 22.198], [3.634, 1.199, 23.726], [2.254, 1.106, 13.519], [9.263, 9.44, 15.486], [1.696, 3.457, 19.648], [5.386, 2.346, 23.3], [9.258, 7.064, 18.767], [5.244, 2.321, 17.514], [3.64, 8.89, 23.677], [6.798, 3.864, 17.175], [7.658, 5.193, 19.79], [1.887, 6.123, 21.91], [7.137, 6.45, 23.722], [1.754, 7.453, 18.26], [7.136, 5.008, 22.196], [1.887, 3.595, 21.715], [2.305, 10.166, 18.006], [5.389, 3.592, 21.713], [3.635, 10.258, 22.201], [7.032, 2.782, 19.289], [8.886, 8.843, 21.716], [2.053, 9.019, 19.569], [0.138, 6.449, 23.724], [5.385, 0.871, 21.912], [7.136, 1.2, 23.722], [6.947, 7.73, 19.205], [2.029, 9.782, 14.242], [0.027, 0.091, 14.275], [8.885, 2.346, 23.297], [3.637, 3.641, 23.671], [4.933, 9.744, 17.7], [1.888, 7.594, 23.302], [1.886, 0.873, 21.911], [0.136, 1.201, 23.724], [3.638, 6.448, 23.722], [2.145, 2.487, 16.47], [5.232, 5.775, 14.367], [3.925, 7.643, 19.413], [0.136, 10.26, 22.2], [3.636, 5.008, 22.196], [8.796, 9.035, 19.432], [0.191, 2.9, 14.892], [2.311, 2.869, 14.289], [5.039, 3.167, 19.505], [8.797, 3.684, 17.499], [3.702, 10.09, 20.18], [3.276, 10.494, 15.691], [5.387, 7.595, 23.298], [1.886, 2.346, 23.3], [0.135, 8.891, 23.675], [5.387, 9.101, 19.503], [2.29, 5.496, 14.661], [9.197, 9.34, 17.455], [8.886, 0.87, 21.909], [3.474, 1.281, 17.291], [5.384, 8.843, 21.713], [3.433, 5.94, 18.447], [7.183, 10.123, 20.02], [5.387, 6.12, 21.907], [0.138, 5.577, 16.18], [7.134, 8.892, 23.672], [0.152, 2.489, 18.84], [7.136, 3.643, 23.674], [0.062, 4.684, 20.15], [0.133, 3.642, 23.671], [0.136, 5.01, 22.197], [8.887, 7.595, 23.301], [8.887, 6.122, 21.91], [0.133, 9.703, 20.005], [8.961, 3.47, 19.537], [4.997, 10.212, 13.123], [1.249, 8.136, 13.132], [8.324, 1.01, 14.993], [0.363, 3.694, 16.827], [3.55, 4.678, 20.121], [0.855, 8.635, 15.742], [3.415, 8.806, 16.792], [6.716, 3.85, 15.182], [9.7, 1.687, 14.103], [5.19, 4.742, 18.26], [1.9, 4.645, 18.069], [0.47, 6.466, 14.239], [7.31, 5.917, 17.202], [7.934, 10.274, 12.446], [0.082, 7.251, 17.156], [3.996, 6.707, 16.676], [3.51, 8.187, 14.681], [6.727, 0.06, 13.914], [7.285, 7.099, 14.564], [7.23, 9.025, 15.06], [3.67, 6.465, 14.937]]}, "structure_after_r2SCAN": {"cell_angstrom": [10.5, 10.5, 29.0], "elements": "O O O O O O Si O Si Si Si O O O O O Si Si Si O O O O O O Si Si Si O O O Si O O O O Si O O O O Si O O O O Si Si O O Si Si O O Si O O O O O Si Si Si Si O O O Si O O O Si O O Hf O O Hf Hf Hf O O O Hf O O O O Hf O O O Hf O O Hf O O O O Hf O Hf O O Hf O O O O O O Hf Hf Hf O Hf Hf O O O Hf Hf O Hf O O O Hf O Hf O O O O O O O O Hf Hf O O Hf O O O Sc O O Sc O Ge O O Sc O O Sc O O Sc Sc O Ge", "tags": "010001100100101110101101100111011110100001101111011100001100000110101010222211121121122122122121222111221222211122111111122211121211212121222211111111111111111111111", "positions_angstrom": [[2.609, 7.785, 8.311], [5.677, 5.844, 11.399], [5.663, 5.964, 8.528], [4.306, 8.141, 6.363], [8.296, 1.01, 6.2], [7.503, 7.192, 12.676], [8.313, 0.203, 10.899], [8.242, 5.737, 7.523], [5.286, 4.387, 8.462], [8.749, 3.045, 11.183], [10.488, 8.053, 6.477], [6.395, 3.799, 7.452], [2.633, 3.785, 12.41], [2.153, 3.563, 5.743], [5.438, 3.712, 9.938], [1.484, 9.95, 9.093], [1.888, 5.001, 11.69], [8.825, 5.439, 6.037], [1.294, 8.351, 9.015], [3.838, 4.085, 7.8], [5.036, 0.366, 10.604], [2.851, 6.365, 11.731], [0.274, 1.742, 6.033], [7.698, 4.237, 11.386], [5.606, 8.38, 11.242], [6.728, 1.001, 6.53], [0.624, 3.317, 6.277], [4.762, 9.675, 11.7], [7.542, 6.98, 9.903], [9.93, 0.054, 10.688], [6.477, 1.127, 8.158], [5.95, 0.066, 9.279], [0.531, 5.387, 12.496], [7.363, 9.927, 9.832], [5.645, 3.539, 12.672], [6.797, 8.0, 7.547], [0.714, 3.475, 9.42], [1.538, 8.068, 5.959], [9.853, 0.628, 8.227], [2.889, 5.972, 6.288], [6.051, 10.086, 6.106], [2.157, 7.82, 11.75], [1.171, 1.935, 9.71], [4.785, 4.361, 5.383], [4.35, 3.226, 14.852], [1.649, 4.58, 10.127], [5.568, 4.025, 14.211], [0.377, 0.552, 9.461], [9.567, 6.902, 5.739], [9.745, 3.597, 10.066], [7.922, 6.401, 18.504], [6.656, 7.136, 11.292], [9.976, 4.324, 5.707], [4.895, 9.647, 8.427], [7.15, 6.618, 8.34], [6.222, 2.207, 5.546], [3.451, 2.161, 19.104], [1.137, 7.841, 10.516], [7.487, 4.775, 5.274], [0.604, 3.731, 7.831], [3.409, 4.463, 6.266], [5.507, 8.925, 7.109], [6.265, 3.812, 5.832], [6.081, 4.302, 11.308], [3.164, 9.15, 11.829], [0.049, 7.833, 8.129], [9.501, 2.53, 12.534], [2.859, 7.511, 6.727], [9.422, 7.46, 14.952], [9.984, 9.557, 6.128], [7.92, 1.767, 10.646], [9.77, 0.587, 6.62], [9.062, 3.563, 21.586], [2.069, 8.814, 21.593], [7.312, 10.228, 22.071], [3.812, 1.168, 23.6], [2.442, 1.174, 13.373], [9.494, 9.471, 15.376], [1.889, 3.46, 19.514], [5.564, 2.315, 23.174], [9.44, 7.076, 18.612], [5.434, 2.285, 17.415], [3.818, 8.859, 23.551], [6.993, 3.832, 17.079], [7.862, 5.192, 19.587], [2.066, 6.092, 21.783], [7.315, 6.418, 23.595], [1.977, 7.519, 18.095], [7.314, 4.978, 22.07], [2.065, 3.564, 21.588], [2.418, 10.224, 17.907], [5.567, 3.561, 21.587], [3.814, 10.227, 22.074], [7.221, 2.782, 19.17], [9.064, 8.812, 21.589], [2.223, 9.046, 19.449], [0.316, 6.418, 23.597], [5.563, 0.84, 21.785], [7.315, 1.169, 23.596], [7.109, 7.718, 19.003], [2.253, 9.822, 14.017], [0.226, 0.102, 14.102], [9.063, 2.315, 23.171], [3.816, 3.61, 23.545], [4.984, 9.654, 17.564], [2.066, 7.563, 23.175], [2.065, 0.842, 21.785], [0.314, 1.17, 23.598], [3.816, 6.416, 23.596], [2.305, 2.511, 16.373], [5.411, 5.706, 14.345], [4.088, 7.592, 19.4], [0.314, 10.229, 22.074], [3.815, 4.978, 22.069], [8.967, 9.032, 19.301], [0.378, 2.917, 14.763], [2.487, 2.918, 14.167], [5.215, 3.149, 19.371], [8.997, 3.686, 17.378], [3.882, 10.087, 20.052], [3.378, 10.5, 15.555], [5.565, 7.564, 23.171], [2.064, 2.315, 23.173], [0.314, 8.86, 23.549], [5.532, 9.062, 19.349], [2.475, 5.448, 14.566], [9.417, 9.364, 17.345], [9.064, 0.839, 21.783], [3.626, 1.274, 17.156], [5.563, 8.812, 21.586], [3.636, 5.95, 18.346], [7.342, 10.087, 19.891], [5.565, 6.09, 21.781], [0.324, 5.585, 16.083], [7.312, 8.861, 23.546], [0.343, 2.486, 18.722], [7.314, 3.612, 23.547], [0.244, 4.676, 20.028], [0.312, 3.611, 23.544], [0.314, 4.979, 22.07], [9.065, 7.564, 23.174], [9.065, 6.091, 21.783], [0.3, 9.699, 19.9], [9.154, 3.462, 19.407], [5.104, 10.239, 13.156], [1.311, 8.088, 13.102], [8.549, 0.995, 14.945], [0.557, 3.702, 16.716], [3.742, 4.653, 20.002], [1.101, 8.686, 15.666], [3.379, 8.785, 16.628], [6.902, 3.75, 15.094], [9.88, 1.691, 14.001], [5.387, 4.734, 18.13], [2.086, 4.684, 17.964], [0.62, 6.397, 14.148], [7.507, 5.928, 16.997], [7.981, 10.312, 12.42], [0.27, 7.29, 17.019], [4.137, 6.721, 16.569], [3.662, 8.149, 14.53], [6.859, 0.086, 13.946], [7.474, 7.1, 14.598], [7.447, 9.034, 15.018], [3.848, 6.442, 14.833]]}, "run_times": ["melt and quench of 2 cells with the learned potential PET-MAD, 64 runs (165 atoms): 1,991 to 5,880 s each on 4 vCPUs (AMD EPYC, Intel Xeon).", "r²SCAN relaxation, 128 runs (165 atoms): 129 to 1,307 s each on 16 vCPUs (AMD EPYC, Intel Xeon).", "HSE06 single point, 4 runs (165 atoms): 437 to 1,139 s each on 16 vCPUs (AMD EPYC, Intel Xeon)."]}